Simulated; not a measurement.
{"formula": "VNiGe", "space_group": "Pnma", "property": "phonon-limited electrical resistivity", "method": {"name": "An attempt at harmonic phonons and their coupling to the electrons by linear response in r²SCAN, without spin–orbit coupling, and then at the Boltzmann equation, whose result our own script scales to the converged plasma energy", "program": "dft", "known_error": "In our tests it gave 0.35 to 1.6 times the measured resistivities of 37 compounds, and typically 0.85 times."}, "notes": ["The DFT code relaxed the crystal again in r²SCAN, where its volume is 2.8% smaller, its cell's proportions change by 9% and its atoms move by up to 0.21 Å. Linear response gave its harmonic phonons and their coupling to the electrons, on a mesh that stands for a supercell 12 Å wide. The electrons' smearing of 0.4 eV, with which the phonons were calculated, can hide a weak charge-density wave. For the sums over the Fermi surface, the phonons and their coupling were interpolated onto a much denser mesh.", "By Drude's formula, the resistivity is scaled from the plasma energy on the Fermi surface's mesh to the converged one. The mean free path isn't scaled, and its change with the mesh isn't given. With an eighth of the points on the mesh for the Fermi surface, the resistivity comes out within 1%, and the wire's differs by under 1%. The full mesh's density of states is within 3% of the converged one. The phonons' own mesh wasn't refined. At q = (0, 0, 0.5), q = (0, 0.5, 0.5), q = (0.5, 0, 0) and q = (0.5, 0.5, 0) in the reciprocal axes of the cell that is given, where a distortion would double the primitive cell, the phonons are merely interpolated, so an instability there could be missed.", "Spin fluctuations are left out, and if they are strong here they would add to the resistivity.", "The remaining notes are on the crystal's structure and ground state.", "r²SCAN can give a metal moments that are too large, or that the real one lacks, and can choose the wrong order.", "r²SCAN's large moments on V made several metals' volumes over 5% too large in our tests."], "caution": "Some of these results are doubtful; see the notes after them.", "values": {"resistivity_300K_microohm_cm": null}, "structure": {"cell": {"a": 5.991, "b": 3.771, "c": 6.994}, "sites": [["V", "4c", 0.0259, 0.25, 0.1859], ["Ni", "4c", 0.1452, 0.25, 0.5587], ["Ge", "4c", 0.2586, 0.25, 0.8778]], "relaxed_in": "r²SCAN", "starting_structure": "a calculated one from the Materials Project"}, "ground_state": {"method": "r²SCAN", "program": "dft", "energy_above_hull_meV_per_atom": 0, "magnetic_order": "antiferromagnetic"}, "notes_on_the_results": {"notes": ["No value is given. The ground state has moments, which a run in PBEsol didn't keep, and this calculation is of the crystal without them.", "The run for the linear response has 6.3 times as many states at the Fermi level as the ground state's, so its coupling could be that of another state. Relaxed again, its volume is 2.8% smaller, its cell's proportions change by 9% and its atoms move by up to 0.21 Å. The run's numbers follow all the same. They may be far off.", "By the Boltzmann equation, phonons give a perfect crystal 92.9 μΩ cm at 300 K, as the inverse of its mean conductivity. It is 84.4 along a, 103 along b and 93.2 along c.", "Carriers, in r²SCAN: a plasma energy of 2.26 eV, 0.94 states per eV per atom at the Fermi level, and a root mean square speed of 0.16 × 10⁶ m/s. The plasma energy is a root mean square over directions. It is 2.34 along a, 2.12 along b and 2.33 along c. The density of states is averaged over much less than 0.1 eV, and a mean over that range differs from it.", "Scattering: λ = 0.47, and λ_tr = 0.47 with each collision counted by how much it turns the current. Half of λ_tr comes from phonons under 19.4 meV. The lifetime, by Drude's formula, is 10.3 fs.", "In μΩ cm, the resistivity is 1207 λ_tr over the square of the plasma energy in eV, times 0.94 for how fully 300 K excites the phonons, and times 0.89 for the rest: the current favours the states that scatter least, and the bands change within kT of the Fermi level. With only the temperature and the phonons' excitation changed, as in Ziman's formula, it rises by 0.371% per K at 300 K, and falls to 13.1 μΩ cm at 77 K, where that formula errs high. Half of the resistivity at 77 K comes from phonons under 14.2 meV.", "The mean free path, weighted by the current, is 1.99 nm. That is so short that a real crystal's resistivity would begin to saturate, below this value. A square wire 8 nm wide along a, the best of three directions at right angles, would have 102 μΩ cm, if its walls scatter every electron diffusely. Wires in other directions may differ: in our two tests on cubic metals, they gave up to 7% more in NiAl, and about twice as much in ReO₃."]}, "run_times": {"this_property": ["r²SCAN single point, 2 runs (12 atoms): 8 s (60 k-points) and 14 s (588 k-points) on 4 vCPUs.", "r²SCAN relaxation, 2 runs (12 atoms): 13 s (270 k-points, 2 steps) and 27 s (240 k-points, 9 steps) on 4 vCPUs (Intel Xeon 6975P-C).", "r²SCAN DFPT electron–phonon coupling with its ground state, Boltzmann resistivity and Eliashberg equations (12 atoms, 216 k-points, 8-point q-mesh, 4,096-point fine k- and q-mesh): 56 min on 60 vCPUs (Intel Xeon).", "Together these used 56 vCPU-hours."]}}